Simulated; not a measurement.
{"formula": "Sr14Al8Ge3", "space_group": "R-3", "property": "band gap under pressure", "method": {"name": "r²SCAN, from cells of slightly less and more volume with the shape and atoms relaxed, at 0 K", "program": "dft", "known_error": "In our tests of r²SCAN on nine mostly stiff crystals without moments, the gap's dE/d ln V was on average 1.0 eV from the measured one and its dE/dP 7 meV per GPa, though a soft crystal's error per GPa can be many times that."}, "caution": "Some of these results are doubtful; see the notes after them.", "values": {"gap_slope_with_pressure_meV_per_GPa": -20.8, "gap_slope_with_log_volume_eV": 0.64, "least_direct_gap_slope_with_log_volume_eV": 0.69, "hydrostatic_bulk_modulus_GPa": 30.8}, "structure": {"cell": {"a": 11.991, "c": 39.967}, "sites": [["Sr", "3a", 0, 0, 0], ["Sr", "3b", 0, 0, 0.5], ["Sr", "6c", 0, 0, 0.0903], ["Sr", "18f", 0.0027, 0.4938, 0.3032], ["Sr", "18f", 0.0117, 0.3705, 0.7856], ["Sr", "18f", 0.0211, 0.7309, 0.7841], ["Sr", "18f", 0.0902, 0.8748, 0.2896], ["Al", "6c", 0, 0, 0.2231], ["Al", "6c", 0, 0, 0.3598], ["Al", "18f", 0.0137, 0.8781, 0.1677], ["Al", "18f", 0.0582, 0.91, 0.4156], ["Ge", "18f", 0.0552, 0.535, 0.6161]], "relaxed_in": "r²SCAN", "starting_structure": "a measured one from the Crystallography Open Database"}, "ground_state": {"method": "r²SCAN", "program": "dft", "energy_above_hull_meV_per_atom": 0, "band_gap_eV": 0.17, "magnetic_order": "none"}, "notes_on_the_results": {"notes": ["With 1% less and more volume (steps of 0.01 in ln V), and the shape and atoms relaxed, the pressure changes by +0.31 and −0.30 GPa, which is a bulk modulus of 30.8 GPa. Each 1% of volume changes a by 0.36% and c by 0.27%.", "The r²SCAN gap changes by −7 meV when squeezed and by +6 meV when stretched, so dE/d ln V is 0.64 eV and dE/dP is −20.8 meV per GPa.", "The least direct gap changes by −7 meV when squeezed and by +7 meV when stretched, so its dE/d ln V is 0.69 eV and its dE/dP is −22.5 meV per GPa.", "A slope of under 1 eV in the volume is within the method's error, so even its sign is unsure.", "The remaining notes are on the crystal's structure and ground state.", "In r²SCAN, a gap as narrow as this crystal's is often half the real one, or less."]}, "run_times": {"this_property": ["r²SCAN relaxation in a fixed cell, 5 runs (50 atoms, 25 k-points): from 21 s (3 steps) to 82 s (5 steps) on 16 vCPUs, summing to 3.8 min.", "r²SCAN single point with band energies, 3 runs (50 atoms, 16 k-points, bands at 36 k-points): 44 s to 1.7 min each on 16 vCPUs, summing to 4.0 min.", "Together these used 2.1 vCPU-hours."]}}